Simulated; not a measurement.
{"formula": "TiV5", "space_group": "C2/m", "property": "orbital make-up of the electronic states", "method": {"name": "r²SCAN, with Löwdin's projections of the states", "program": "our DFT code", "known_error": "In our tests on 61 crystals, our DFT code and VASP agreed within 0.05 eV on a centre and 1 point on a share nine times in ten, but another choice of orbitals often changes a share by 10 to 60% of itself, and typically moves a centre by 0.1 eV, or by 0.3 for an early metal's d and 0.7 for a metal's p."}, "notes": ["Our DFT code projects the states on free atoms' orbitals, made orthogonal by Löwdin's method, and our own script averages over energy, so counts and shares are approximate.", "A shell's centre is the mean energy of the middle 80% of its filled states, over all its element's atoms, and its marks are the means around their 10% and 90% points. Its count includes its share of the bonds, so a formally empty shell has one too.", "Energies are from the Fermi level, and states are counted down to −17 eV. A shell may have gaps between its marks, so its centre is a mean and needn't be a level. Weight in a distant band can pull a mark far out, and the centre too.", "Densities of states are of both spins, and are converged to about 5%, except beside narrow peaks and in dips. Those at the Fermi level are averaged over about 0.1 eV, so beside a steep edge they take in its tail.", "The rest of the states lies in shells that aren't named, such as most elements' outer s, or in no orbital, as between the atoms. Most metals' empty p shells aren't projected on, so their neighbours' counts and shares take in part of that weight.", "The remaining notes are on the crystal's structure and ground state.", "r²SCAN can give a metal moments that are too large, or that the real one lacks, and can choose the wrong order.", "r²SCAN's large moments on V made several metals' volumes over 5% too large in our tests."], "structure": {"cell": {"a": 9.353, "b": 4.263, "c": 5.334, "beta": 125.56}, "sites": [["Ti", "2a", 0, 0, 0], ["V", "2c", 0, 0, 0.5], ["V", "4i", 0.3332, 0, 0.6575], ["V", "4i", 0.3332, 0, 0.16]], "relaxed_in": "r²SCAN", "starting_structure": "a calculated one from the Alexandria database"}, "values": {"filled_shells": {"Ti 3d": {"electrons_per_atom": 3.0, "centre_eV": -1.5, "lower_mark_eV": -3.0, "upper_mark_eV": -0.3}, "V 3d": {"electrons_per_atom": 4.0, "centre_eV": -1.51, "lower_mark_eV": -2.8, "upper_mark_eV": -0.4}}, "states_at_the_fermi_level_per_eV_per_atom": 0.89, "mean_states_per_eV_per_atom_in_ranges_from_the_fermi_level": {"−1.5 to 0 eV": 1.53, "−0.3 to 0 eV": 1.13, "0 to 0.3 eV": 1.0, "0 to 1.5 eV": 0.9}, "shares_at_the_fermi_level_percent": {"V 3d": 70, "Ti 3d": 13, "the rest": 17}, "states_at_the_fermi_level_per_eV_per_atom_of_its_element": {"Ti 3d": 0.69, "V 3d": 0.74}}, "ground_state": {"method": "r²SCAN", "program": "our DFT code", "energy_above_hull_meV_per_atom": 11, "magnetic_order": "antiferromagnetic"}, "notes_on_the_results": {"notes": ["Within 1.5 eV of the Fermi level the density of states, per eV and atom and averaged over about 0.1 eV, is highest (2.45) at −1.45 eV. It stays above half of that from −1.63 to −0.18 eV, which reaches beyond those 1.5 eV. Within 1.5 eV of the Fermi level it is lowest (0.56) at +1.05 eV."]}, "run_times": {"this_property": ["Our DFT code, r²SCAN single point with density of states (12 atoms, 9×9×9 k-mesh, 17×17×17 k-mesh for the density of states, spin-polarised): 4.4 min on 16 vCPUs (Intel Xeon)."]}}